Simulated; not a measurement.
{"material": "amorphous SiO₂/largely crystalline HfO₂ with an oxide layer of 75% W and 25% Sr", "family": "dipole layers between amorphous silica and largely crystalline hafnia", "design": {"dopant": "W", "codopant": "Sr", "share": 25}, "added_cations_1e14_per_cm2": {"Sr": 1.81, "W": 5.44}, "method": "Learned potentials made this structure. NEP89 quenched the two films, and PET-MAD relaxed them, and then, with every mass set to 25 u, melted the middle of the stack at 5000 K, held it at 3200 K for 4.5 ps, cooled it to 1400 K in 9 ps and then to 100 K, and relaxed it. r²SCAN at 500 eV (PAW, Γ point, dipole correction) then relaxed it for up to 12 steps, towards 0.12 eV/Å. Atoms tagged 0 stayed where the potentials put them, and those tagged 2 moved as one body. The undoped stacks' and crystalline oxides' values were calculated beforehand in the DFT code, with the same PAW files. A threshold shift is the vacuum step of a blank, which is the same stack with a layer of HfO₂, less this stack's.", "check_against_measurements": "This method missed its check: for six elements, differences between mean shifts were 0.32 V off, where 0.25 was allowed and predicting no change gives 0.44. That supports a large change's direction, and not its size. The other quantities are unchecked. Measured with Sr alone, in other stacks: the most negative of five caps of unknown dose (Kirsch et al., Applied Physics Letters, 2008), whose shifts were 0.25 to 0.6 V in size (Sivasubramani et al., VLSI Symposium 2007). No measured shift was compared for W.", "limits": "There is no silicon channel, gate metal or fixed charge, and the layer was put at the interface by hand. The potentials have no explicit long-range electrostatics. PET-MAD's energies favour large dipoles more than r²SCAN's do, so it probably exaggerates differences between layers. The slab's free faces can set its gap. The melt's height is fixed by an assumed volume for each oxide, which the added thickness mostly repeats.", "note": "This is one small glass. Its step scatters from glass to glass by 0.6 to 1.2 V, depending on the layer, so only the mean of many is a prediction. A state's shares are as the DFT code divides it among the atoms, and another division would give other shares.", "zero_of_the_shifts": "The blank only adds HfO₂ to HfO₂, which should shift nothing, yet its vacuum step lies 0.26 ± 0.05 V from that of the stack with no layer, for an unknown cause. So the zero of these shifts is unsure by about that much, and those from the blank were mostly more negative than the measured ones.", "threshold_shift_of_all_cells_V": {"mean": -0.501, "standard_error": 0.077, "cells": 128, "mean_from_the_stack_with_no_layer": -0.236}, "r2SCAN": {"vacuum_step_hafnia_less_silica_eV": -1.33, "slab_gap_eV": 3.366, "highest_filled_state_shares": {"O": 0.95, "Si": 0.04, "Hf": 0.0, "W": 0.0, "Sr": 0.01}, "lowest_empty_state_shares": {"O": 0.39, "Si": 0.0, "Hf": 0.06, "W": 0.54, "Sr": 0.01}, "threshold_shift_V": 0.783, "largest_force_left_eV_per_angstrom": 2.043, "dopants": {"Sr": {"effective_coordination_number": 5.29, "oxygen_bond_angstrom": 2.55, "share_of_its_oxygens_on_Si": 0.08, "share_of_its_oxygens_on_Hf": 0.42}, "W": {"effective_coordination_number": 4.08, "oxygen_bond_angstrom": 1.803, "share_of_its_oxygens_on_Si": 0.12, "share_of_its_oxygens_on_Hf": 0.38}}, "Si_O_Si_bridges": 46, "oxygens_on_one_Si": 4, "O_O_bonds": 0}, "structure_from_the_learned_potentials": {"cell_angstrom": [10.5, 10.5, 30.0], "elements": "O O Si Si O O O O O Si O O O Si Si Si O O Si O Si O O Si O Si O Si O O O O O O O Si Si O Si O Si Si Si O O O Si Si O Si O O O O Si O O Si O O O O O O Si O O O O O Si O Hf O O O O Hf Hf Hf O O O O O Hf O Hf O Hf O O O O Hf Hf O O Hf O O O Hf Hf Hf O O O O Hf O O Hf O O Hf Hf O O O O O O O O Hf O Hf O O O O Hf O O O Hf Hf O Hf O O Hf O O O O O O O W W O O Sr O O Sr W O W W O W O O O O O O O O", "tags": "0101110001010011111010110011101101100000001000010100000110111011010100112212122211112121211122221212111212221122211211221221111211121221222112121111111111111111111111111111", "positions_angstrom": [[4.548, 9.423, 6.125], [9.915, 3.579, 9.108], [1.286, 8.733, 8.734], [0.634, 2.615, 9.583], [4.452, 10.065, 12.133], [3.512, 1.603, 10.738], [8.358, 1.677, 8.295], [8.595, 7.397, 7.589], [8.01, 4.345, 7.4], [4.66, 6.398, 10.097], [7.079, 8.586, 5.636], [0.208, 1.554, 10.706], [4.397, 6.359, 8.512], [4.321, 5.8, 7.016], [5.212, 9.372, 10.879], [3.343, 0.752, 12.159], [8.872, 8.608, 9.78], [7.36, 3.604, 10.569], [7.601, 5.224, 10.653], [0.946, 1.65, 8.277], [9.35, 7.274, 9.002], [2.76, 8.645, 8.047], [5.983, 1.543, 9.527], [4.156, 3.338, 13.357], [8.089, 6.135, 5.409], [7.242, 4.876, 6.056], [6.856, 9.42, 11.219], [4.381, 1.245, 9.422], [4.567, 10.1, 9.538], [6.336, 0.711, 5.153], [4.69, 7.868, 10.738], [3.39, 5.635, 10.752], [6.229, 2.314, 7.193], [9.112, 8.777, 19.117], [2.854, 4.056, 12.682], [0.662, 1.818, 6.666], [0.393, 9.435, 6.059], [3.767, 2.085, 8.127], [6.037, 2.273, 5.595], [2.039, 2.406, 6.091], [8.977, 3.139, 7.864], [6.831, 1.205, 8.193], [0.557, 0.07, 11.232], [0.237, 0.528, 5.76], [6.647, 10.227, 7.572], [4.456, 2.57, 5.454], [3.451, 2.866, 6.71], [8.444, 8.982, 11.284], [1.895, 8.942, 5.618], [2.212, 4.697, 11.342], [9.952, 2.892, 6.582], [6.951, 3.549, 5.084], [3.434, 4.455, 6.992], [9.718, 8.455, 5.466], [8.378, 7.651, 6.001], [7.738, 2.337, 13.065], [1.745, 3.641, 10.191], [3.227, 8.516, 6.473], [9.591, 10.047, 11.8], [7.884, 5.087, 12.293], [1.788, 0.282, 12.28], [3.613, 6.975, 6.145], [6.175, 5.891, 10.31], [5.518, 3.716, 12.562], [6.135, 9.835, 6.075], [8.792, 5.993, 9.849], [0.512, 7.299, 8.911], [4.291, 3.708, 14.941], [0.296, 9.447, 7.673], [5.799, 5.492, 6.45], [7.141, 3.518, 12.248], [1.211, 9.565, 10.114], [1.486, 0.189, 23.387], [5.321, 8.943, 22.908], [6.652, 5.476, 19.354], [0.118, 0.192, 24.86], [1.203, 7.159, 21.314], [9.323, 1.938, 24.487], [1.486, 7.189, 23.386], [9.323, 8.937, 24.49], [1.541, 5.592, 19.25], [4.284, 6.476, 18.92], [3.783, 1.07, 20.381], [6.204, 3.642, 17.418], [5.366, 7.192, 24.866], [7.875, 7.159, 19.512], [8.178, 0.188, 24.915], [5.153, 5.48, 20.727], [2.598, 1.939, 23.103], [10.454, 5.431, 20.733], [6.46, 3.757, 21.232], [6.641, 8.921, 19.299], [0.119, 7.192, 24.86], [8.178, 3.689, 24.914], [4.071, 8.937, 24.491], [6.735, 7.189, 23.392], [7.213, 10.116, 17.042], [0.071, 5.444, 22.902], [2.37, 0.11, 19.431], [7.846, 1.939, 23.104], [9.237, 7.154, 21.034], [1.227, 8.82, 19.375], [7.798, 3.802, 19.514], [1.486, 3.689, 23.386], [5.318, 8.856, 20.825], [8.178, 7.188, 24.916], [5.367, 0.191, 24.864], [7.847, 5.44, 23.103], [1.321, 1.894, 19.164], [5.404, 1.969, 20.786], [7.849, 8.938, 23.104], [5.367, 3.691, 24.866], [4.07, 5.438, 24.492], [2.454, 10.202, 17.44], [1.238, 3.701, 21.091], [4.071, 1.938, 24.493], [8.016, 0.035, 18.974], [9.185, 5.5, 19.061], [0.072, 8.943, 22.903], [5.32, 5.444, 22.908], [6.532, 7.199, 21.217], [0.118, 3.69, 24.858], [2.926, 3.69, 24.914], [3.528, 4.648, 17.31], [9.419, 2.706, 18.87], [10.425, 2.064, 20.729], [3.644, 2.261, 17.818], [6.736, 0.188, 23.392], [6.267, 0.151, 21.294], [6.909, 1.86, 19.381], [2.467, 7.085, 16.624], [2.926, 0.188, 24.914], [2.587, 7.342, 19.84], [0.071, 1.944, 22.901], [2.6, 8.939, 23.1], [1.194, 0.198, 21.209], [9.322, 5.439, 24.488], [6.734, 3.689, 23.392], [5.32, 1.944, 22.908], [2.42, 3.673, 18.906], [7.741, 7.27, 17.273], [2.925, 7.188, 24.913], [10.295, 8.972, 20.773], [2.598, 5.439, 23.102], [6.782, 8.709, 14.841], [0.849, 3.669, 17.319], [3.958, 7.091, 21.286], [9.144, 3.75, 21.061], [9.985, 6.037, 14.437], [5.246, 6.234, 15.776], [4.827, 2.936, 16.595], [10.214, 6.643, 12.822], [3.799, 1.752, 13.331], [0.821, 5.483, 11.815], [0.013, 6.423, 16.848], [3.725, 9.076, 19.684], [5.503, 1.493, 15.884], [7.543, 0.796, 14.748], [6.6, 8.487, 16.556], [0.798, 7.923, 13.039], [10.181, 2.243, 17.123], [1.476, 10.036, 15.946], [8.899, 2.768, 16.098], [4.052, 6.427, 17.024], [4.051, 3.855, 20.177], [9.209, 0.348, 20.634], [0.734, 1.256, 15.819], [9.57, 0.561, 17.715], [2.576, 9.728, 14.678], [0.244, 8.775, 16.031], [8.713, 7.653, 12.218], [4.89, 8.333, 17.12]]}, "structure_after_r2SCAN": {"cell_angstrom": [10.5, 10.5, 30.0], "elements": "O O Si Si O O O O O Si O O O Si Si Si O O Si O Si O O Si O Si O Si O O O O O O O Si Si O Si O Si Si Si O O O Si Si O Si O O O O Si O O Si O O O O O O Si O O O O O Si O Hf O O O O Hf Hf Hf O O O O O Hf O Hf O Hf O O O O Hf Hf O O Hf O O O Hf Hf Hf O O O O Hf O O Hf O O Hf Hf O O O O O O O O Hf O Hf O O O O Hf O O O Hf Hf O Hf O O Hf O O O O O O O W W O O Sr O O Sr W O W W O W O O O O O O O O", "tags": "0101110001010011111010110011101101100000001000010100000110111011010100112212122211112121211122221212111212221122211211221221111211121221222112121111111111111111111111111111", "positions_angstrom": [[4.548, 9.423, 6.125], [9.922, 3.584, 9.101], [1.286, 8.733, 8.734], [0.635, 2.62, 9.579], [4.428, 10.024, 12.086], [3.486, 1.56, 10.71], [8.358, 1.677, 8.295], [8.595, 7.397, 7.589], [8.01, 4.345, 7.4], [4.675, 6.391, 10.087], [7.079, 8.586, 5.636], [0.192, 1.558, 10.692], [4.397, 6.359, 8.512], [4.321, 5.8, 7.016], [5.208, 9.353, 10.843], [3.327, 0.707, 12.129], [8.879, 8.636, 9.762], [7.377, 3.634, 10.469], [7.61, 5.249, 10.616], [0.946, 1.65, 8.277], [9.355, 7.293, 8.998], [2.76, 8.645, 8.047], [5.978, 1.548, 9.526], [4.193, 3.271, 13.3], [8.089, 6.135, 5.409], [7.242, 4.876, 6.056], [6.85, 9.388, 11.19], [4.38, 1.229, 9.406], [4.583, 10.088, 9.498], [6.336, 0.711, 5.153], [4.664, 7.859, 10.712], [3.441, 5.589, 10.75], [6.229, 2.314, 7.193], [9.768, 9.28, 19.08], [2.884, 4.038, 12.694], [0.662, 1.818, 6.666], [0.393, 9.435, 6.059], [3.767, 2.085, 8.127], [6.037, 2.273, 5.595], [2.039, 2.406, 6.091], [8.977, 3.139, 7.864], [6.831, 1.205, 8.193], [0.544, 0.076, 11.216], [0.237, 0.528, 5.76], [6.647, 10.227, 7.572], [4.456, 2.57, 5.454], [3.451, 2.866, 6.71], [8.441, 8.994, 11.269], [1.895, 8.942, 5.618], [2.255, 4.673, 11.344], [9.952, 2.892, 6.582], [6.951, 3.549, 5.084], [3.434, 4.455, 6.992], [9.718, 8.455, 5.466], [8.378, 7.651, 6.001], [7.832, 2.373, 12.94], [1.75, 3.63, 10.204], [3.227, 8.516, 6.473], [9.579, 10.064, 11.787], [7.826, 5.086, 12.255], [1.757, 0.286, 12.278], [3.613, 6.975, 6.145], [6.207, 5.94, 10.262], [5.522, 3.613, 12.446], [6.135, 9.835, 6.075], [8.825, 6.01, 9.85], [0.512, 7.299, 8.911], [4.411, 3.591, 14.885], [0.296, 9.447, 7.673], [5.799, 5.492, 6.45], [7.148, 3.512, 12.138], [1.207, 9.573, 10.108], [2.336, 0.645, 23.138], [6.17, 9.399, 22.659], [7.437, 5.852, 19.132], [0.967, 0.649, 24.611], [2.053, 7.618, 21.034], [10.172, 2.395, 24.238], [2.335, 7.645, 23.137], [10.172, 9.393, 24.241], [2.236, 5.959, 19.032], [4.979, 6.592, 18.705], [4.875, 0.872, 20.38], [6.732, 3.977, 16.698], [6.216, 7.648, 24.617], [8.659, 7.578, 19.41], [9.027, 0.645, 24.666], [5.927, 5.927, 20.48], [3.447, 2.395, 22.854], [11.272, 5.89, 20.547], [7.265, 4.178, 21.037], [7.281, 9.227, 19.013], [0.968, 7.648, 24.611], [9.027, 4.146, 24.665], [4.92, 9.394, 24.242], [7.584, 7.645, 23.143], [7.835, 10.611, 17.057], [0.92, 5.901, 22.654], [3.279, 0.498, 19.167], [8.695, 2.395, 22.854], [10.066, 7.589, 20.87], [2.019, 9.318, 19.134], [8.683, 4.243, 19.462], [2.335, 4.145, 23.137], [5.946, 9.392, 20.54], [9.027, 7.644, 24.668], [6.216, 0.647, 24.615], [8.696, 5.896, 22.854], [2.15, 2.252, 19.036], [6.129, 2.426, 20.52], [8.698, 9.394, 22.855], [6.216, 4.147, 24.617], [4.919, 5.894, 24.243], [3.169, 10.635, 17.15], [2.085, 4.136, 20.87], [4.92, 2.394, 24.244], [8.606, 0.464, 19.033], [9.952, 5.926, 18.93], [0.921, 9.399, 22.654], [6.169, 5.9, 22.66], [7.289, 7.659, 20.994], [0.967, 4.146, 24.609], [3.775, 4.146, 24.665], [4.16, 4.792, 17.154], [10.286, 3.185, 18.773], [11.249, 2.456, 20.546], [4.498, 2.414, 18.059], [7.585, 0.644, 23.143], [7.329, 0.565, 20.925], [7.626, 2.428, 19.123], [3.123, 7.368, 16.798], [3.775, 0.645, 24.666], [3.352, 7.72, 19.456], [0.92, 2.4, 22.652], [3.449, 9.395, 22.851], [2.073, 0.632, 20.986], [10.172, 5.895, 24.239], [7.584, 4.146, 23.143], [6.169, 2.4, 22.659], [3.137, 4.054, 18.818], [8.669, 7.698, 17.189], [3.774, 7.645, 24.664], [11.133, 9.444, 20.564], [3.447, 5.895, 22.852], [7.774, 9.106, 14.876], [1.618, 3.938, 17.144], [4.741, 7.597, 20.948], [9.983, 4.201, 20.972], [10.115, 6.171, 14.404], [5.295, 6.222, 15.127], [5.289, 2.99, 16.429], [10.32, 6.722, 12.772], [3.783, 1.706, 13.296], [0.894, 5.51, 11.813], [0.621, 6.595, 16.684], [4.535, 9.346, 19.101], [5.939, 1.536, 15.72], [8.293, 1.248, 14.837], [7.48, 8.896, 16.57], [0.883, 8.028, 12.934], [10.864, 2.596, 16.971], [2.025, 10.298, 15.823], [9.59, 3.254, 16.01], [4.716, 6.549, 16.724], [4.834, 4.13, 20.116], [10.045, 0.822, 20.499], [1.207, 1.488, 15.609], [10.143, 1.05, 17.666], [2.964, 9.832, 14.492], [0.876, 9.017, 16.147], [8.777, 7.645, 12.17], [5.825, 8.2, 16.776]]}, "run_times": ["melt and quench of 2 cells with the learned potential PET-MAD, 64 runs (172 atoms): 2,326 to 5,954 s each on 4 vCPUs (AMD EPYC, Intel Xeon).", "r²SCAN relaxation, 128 runs (172 atoms): 147 to 1,812 s each on 16 vCPUs (AMD EPYC, Intel Xeon).", "HSE06 single point, 4 runs (172 atoms): 486 to 867 s each on 16 vCPUs (AMD EPYC, Intel Xeon)."]}